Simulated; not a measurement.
{"material": "amorphous La₂Hf₂O₇", "defect": "interstitial N", "method": "These results are calculated by density functional theory, in the hybrid HSE06 unless a key names another functional. The film is modelled by 6 periodic cells, with no surface, which were chosen from 8 for a low energy and a wide gap. First the learned potential PET-MAD-S 1.6 quenched them from the melt at about 80 K/ps, with springs to keep hot anions from pairing. r²SCAN then aged each by keeping whichever of over 100 local disturbances lowered it, and r²SCAN+rVV10 relaxed it to zero stress. Plain r²SCAN then relaxed its atoms once more. Each site is a random hollow of a cell. The film only relaxes about the defect, and isn't melted or annealed with it, so an impurity that was there during growth may be bonded otherwise. The search can move the defect by a bond or more, and to another place at each charge. Our plane-wave PAW DFT code relaxed each charge at fixed volume and spin, first in r²SCAN (500 eV) from distorted starts and from the neighbouring charges' structures, and then in HSE06 (450 eV) from the best of those, at Γ. Spin–orbit coupling and zero-point motion are left out. Charged cells have Kumagai and Oba's correction, and vertical levels that of Gake et al., both in our own code, with the film's dielectric constants from perturbation theory in r²SCAN, at Γ in one to three of its cells.", "known_error": "In our tests, mostly on vacancies, H and main-group guests in oxides and nitrides, a site's thermodynamic level in HSE06 moved by 0.05 eV in VASP at the same structures (root mean square), by 0.2 in a cell four times as large, and by 0.2 with 60% more starts, which moved a mean of six sites by 0.1. Most hardly moved, and a few by 1 eV or more. Those starts moved HSE06's vertical levels by 0.4 eV, and formation energies in both HSE06 and r²SCAN by 0.2, apart from two sites in Si₃N₄. Where we compared them, HSE06's gaps of such cells lay from about 1.5 eV under measured ones (SiO₂ and AlN) to about 1 over (Nb₂O₅), so whether a level near an edge is in a real film's gap isn't settled.", "check_against_measurements": "In HSE06, eleven vertical levels in amorphous oxides were 0.9 eV from measured absorption, photoemission and detrapping energies (root mean square), which misses our bar of 0.6, though an absorption also has the attraction that these leave out. The error in a change was 1.2 eV, against 2.1 for predicting none. HSE06's thermodynamic levels in two silicate glasses failed against redox potentials in melts: under 80% of pairs were in order, and changes were worse than predicting none. A melt compensates each charge and these cells don't, and the errors follow the defect's charge, by about 1 eV for each unit.", "definitions": "A level is the Fermi level at which two relaxed charges are equal in energy, whatever barrier lies between them. A vertical level keeps the atoms of its first charge, and has no attraction between electron and hole. Each method's edges are its own highest filled and lowest empty levels of the same cell with nothing added. They can be tail states, and they and the film's own traps can lie on the miscoordinated atoms that a fast quench leaves. U is the level at which a charge gains an electron less that at which it loses one. It is given only at sites where every carrier is on or beside the defect, so its mean needn't be the difference of the mean levels. A carrier counts as spread if under about half of it lies in a sphere of 15 atoms' volume. So small a cell can't hold a shallow, hydrogen-like state. A state with no unpaired electron is spin-restricted. Each method has its own state of each charge, which is the lowest that it found, except that one with a spread carrier has to be 0.7 eV lower to count, and one with a carrier trapped elsewhere 0.5 eV. Charges that weren't tried can be lower, as the film itself can trap further carriers. A bond is any contact within 0.45 Å of the covalent radii's sum that no third atom bridges at over 80°. Formation energies have the Fermi level at the method's own valence edge, and exchange atoms with N₂ molecules. They leave out what the glass itself gained, where undoing the defect shows a gain. An atom's spin or share is that in its Voronoi cell.", "charges_tried": ["+1", "0", "−1", "−2", "−3"], "site": "3 of 6", "place_angstrom": [5.43, 6.32, 8.77], "the_host_cells_atoms_by_number_of_bonds_in_r2scan": {"Hf": {"5": 3, "6": 16, "7": 1}, "La": {"5": 1, "6": 3, "7": 7, "8": 8, "9": 1}, "O": {"3": 20, "4": 47, "5": 3}}, "structure_before_relaxing_made_from_the_r2scan_host": {"lattice_angstrom": [[11.878, 0.213, 0.035], [0.215, 11.761, 0.107], [0.031, 0.102, 11.601]], "positions_angstrom": {"Hf1": [8.32, 0.22, 1.72], "Hf2": [8.9, 5.42, 9.93], "Hf3": [9.6, 3.2, 1.26], "Hf4": [8.86, 8.99, 3.37], "Hf5": [3.09, 10.81, 6.84], "Hf6": [11.25, 7.83, 5.2], "Hf7": [8.63, 0.11, 5.78], "Hf8": [8.34, 3.37, 7.38], "Hf9": [8.2, 1.29, 10.08], "Hf10": [3.01, 11.13, 1.53], "Hf11": [10.87, 5.51, 7.36], "Hf12": [6.69, 7.65, 9.82], "Hf13": [4.72, 1.98, 1.8], "Hf14": [6.96, 2.97, 3.93], "Hf15": [0.87, 2.73, 1.65], "Hf16": [2.46, 3.64, 7.59], "Hf17": [12.36, 8.85, 8.2], "Hf18": [5.81, 8.55, 2.03], "Hf19": [3.46, 4.99, 1.31], "Hf20": [4.3, 4.86, 4.51], "La21": [11.92, 11.23, 11.11], "La22": [5.7, 1.19, 7.35], "La23": [5.98, 11.13, 4.28], "La24": [7.05, 5.65, 1.49], "La25": [11.6, 6.52, 1.8], "La26": [3.09, 8.28, 11.35], "La27": [5.18, 4.05, 9.68], "La28": [0.02, 12.08, 7.2], "La29": [9.1, 9.24, 11.42], "La30": [11.3, 2.83, 9.51], "La31": [7.27, 6.34, 5.54], "La32": [2.79, 1.07, 9.82], "La33": [2.66, 8.25, 4.17], "La34": [1.42, 5.57, 10.1], "La35": [-1.32, 3.19, 4.52], "La36": [8.71, 8.99, 7.62], "La37": [4.11, 7.35, 7.68], "La38": [5.72, 10.82, 10.55], "La39": [2.62, 1.7, 4.64], "La40": [11.44, -0.19, 3.33], "O41": [7.03, 1.4, 5.2], "O42": [1.76, 3.27, 9.64], "O43": [10.84, 7.6, 7.4], "O44": [2.39, 10.52, -0.37], "O45": [8.33, 1.93, 0.34], "O46": [7.36, 10.03, 2.22], "O47": [9.73, 1.57, 2.54], "O48": [10.02, 0.65, 9.77], "O49": [0.94, 5.0, 7.61], "O50": [10.21, 10.87, 1.39], "O51": [0.65, 0.71, 9.46], "O52": [1.02, 7.27, 0.22], "O53": [3.57, 5.73, 11.05], "O54": [6.6, 7.38, 7.77], "O55": [8.24, 3.83, 5.38], "O56": [6.61, 1.35, 2.47], "O57": [8.28, 1.33, 7.6], "O58": [9.63, 7.95, 1.83], "O59": [4.84, 8.41, 9.79], "O60": [9.13, 5.0, 0.32], "O61": [3.68, 9.11, 6.22], "O62": [1.93, 9.9, 2.62], "O63": [4.82, 9.22, 3.61], "O64": [3.64, 5.18, 8.39], "O65": [3.09, 3.83, 5.69], "O66": [1.45, 10.37, 8.0], "O67": [6.83, 5.65, 10.36], "O68": [10.8, 9.4, 4.0], "O69": [7.43, 9.58, 9.54], "O70": [8.7, 3.3, 9.53], "O71": [5.19, 3.88, 1.0], "O72": [4.59, 9.8, 0.91], "O73": [10.36, 1.11, 5.24], "O74": [10.9, 5.29, 9.55], "O75": [10.77, 5.75, 5.37], "O76": [11.31, 2.68, 0.22], "O77": [8.23, 3.85, 2.61], "O78": [10.13, 10.65, 6.89], "O79": [1.21, 0.68, 1.27], "O80": [7.32, 10.61, 6.35], "O81": [3.87, 0.41, 2.86], "O82": [4.89, 2.86, 3.86], "O83": [4.78, 6.4, 5.62], "O84": [0.61, 7.05, 3.71], "O85": [8.97, 8.03, 5.23], "O86": [11.13, 9.45, 9.7], "O87": [3.12, 5.68, 3.22], "O88": [3.99, 2.48, 8.36], "O89": [1.44, 4.62, 0.89], "O90": [6.41, 3.6, 7.66], "O91": [7.94, 11.42, 11.49], "O92": [1.64, 11.42, 5.45], "O93": [8.78, 5.41, 7.77], "O94": [8.81, 7.41, 9.81], "O95": [6.26, 4.95, 3.9], "O96": [1.96, 7.69, 9.03], "O97": [2.93, 2.95, 2.04], "O98": [4.73, 6.87, 1.54], "O99": [4.23, 11.32, 8.5], "O100": [11.12, 4.16, 2.37], "O101": [0.59, 2.06, 3.55], "O102": [10.52, 3.43, 7.15], "O103": [0.98, 8.34, 6.09], "O104": [6.22, 1.19, 9.64], "O105": [4.39, 12.73, 11.95], "O106": [6.98, 8.09, 11.87], "O107": [1.58, 1.91, 6.97], "O108": [7.24, 7.52, 3.21], "O109": [8.74, 11.14, 3.92], "O110": [4.19, 0.26, 5.72], "N111": [5.43, 6.32, 8.77]}}, "gap_in_hse06_ev": 5.34, "gap_in_r2scan_ev": 4.25, "levels": [{"charges": "+1/0", "above_valence_edge_in_hse06_ev": 2.52, "below_conduction_edge_in_hse06_ev": 2.82, "above_valence_edge_in_r2scan_ev": 1.77}, {"charges": "0/−1", "above_valence_edge_in_hse06_ev": 2.36, "below_conduction_edge_in_hse06_ev": 2.99, "above_valence_edge_in_r2scan_ev": 1.65}, {"charges": "−1/−2", "above_valence_edge_in_hse06_ev": 3.55, "below_conduction_edge_in_hse06_ev": 1.79, "above_valence_edge_in_r2scan_ev": 2.67}, {"charges": "−2/−3", "above_valence_edge_in_hse06_ev": 2.6, "below_conduction_edge_in_hse06_ev": 2.74, "above_valence_edge_in_r2scan_ev": 1.92}, {"charges": "+1/−1", "above_valence_edge_in_hse06_ev": 2.44, "below_conduction_edge_in_hse06_ev": 2.91, "above_valence_edge_in_r2scan_ev": 1.71}, {"charges": "−1/−3", "above_valence_edge_in_hse06_ev": 3.08, "below_conduction_edge_in_hse06_ev": 2.27, "above_valence_edge_in_r2scan_ev": 2.3}], "vertical_levels": [{"from_charge": "+1", "to_charge": "0", "above_valence_edge_in_hse06_ev": 4.1, "below_conduction_edge_in_hse06_ev": 1.25}, {"from_charge": "0", "to_charge": "+1", "above_valence_edge_in_hse06_ev": 0.96, "below_conduction_edge_in_hse06_ev": 4.38}, {"from_charge": "0", "to_charge": "−1", "above_valence_edge_in_hse06_ev": 4.06, "below_conduction_edge_in_hse06_ev": 1.28}, {"from_charge": "−1", "to_charge": "0", "above_valence_edge_in_hse06_ev": 0.93, "below_conduction_edge_in_hse06_ev": 4.42}, {"from_charge": "−2", "to_charge": "−1", "above_valence_edge_in_hse06_ev": 0.8, "below_conduction_edge_in_hse06_ev": 4.54}, {"from_charge": "−2", "to_charge": "−3", "above_valence_edge_in_hse06_ev": 4.42, "below_conduction_edge_in_hse06_ev": 0.93}, {"from_charge": "−3", "to_charge": "−2", "above_valence_edge_in_hse06_ev": 0.99, "below_conduction_edge_in_hse06_ev": 4.36}], "u_by_charge_in_hse06_ev": {"0": -0.16, "−1": 1.19, "−2": -0.95}, "states_in_hse06": [{"charge": "+1", "unpaired_electrons": 2, "carriers": "on or beside the defect", "lowest_of_the_charges_tried_at_fermi_levels": "below 2.44 eV", "formation_energy_in_hse06_ev": 0.71, "formation_energy_in_r2scan_ev": 1.27, "correction_included_in_hse06_ev": 0.14, "bonds_of_the_added_N": "O at 1.25, Hf at 2.55, Hf at 2.89, La at 2.94, La at 3.14 Å", "new_bonds_between_anions": ["O90–N111 at 1.25 Å"], "atoms_with_most_spin": [{"atom": "N111", "spin": 1.34}, {"atom": "O90", "spin": 0.48, "from_the_added_atom_angstrom": 1.2, "bonds": "N at 1.25, Hf at 2.28, La at 2.83, La at 2.94 Å"}], "other_minima": [{"uncorrected_energy_over_this_in_hse06_ev": 0.41, "unpaired_electrons": 0}], "unpaired_electrons_tried_in_either_method": [0, 2], "starts": {"HSE06": 2, "r²SCAN": 24}, "largest_force_ev_per_angstrom": 0.042, "relaxed_positions_of_atoms_that_moved_over_0.15_angstrom": {"Hf8": [8.6, 3.32, 7.35], "La22": [5.7, 1.02, 7.35], "La27": [4.96, 4.14, 9.94], "O42": [1.89, 3.27, 9.72], "O49": [0.92, 4.86, 7.71], "O88": [4.16, 2.53, 8.41], "O90": [6.39, 3.87, 7.52], "O107": [1.8, 1.76, 7.11], "N111": [5.73, 3.82, 6.46]}}, {"charge": "0", "unpaired_electrons": 1, "carriers": "on or beside the defect", "formation_energy_in_hse06_ev": 3.23, "formation_energy_in_r2scan_ev": 3.04, "bonds_of_the_added_N": "O at 1.36, Hf at 2.33, Hf at 2.40, La at 3.02 Å", "new_bonds_between_anions": ["O90–N111 at 1.36 Å"], "atoms_with_most_spin": [{"atom": "N111", "spin": 0.7}, {"atom": "O90", "spin": 0.19, "from_the_added_atom_angstrom": 1.4, "bonds": "N at 1.36, Hf at 2.18, La at 2.69, La at 2.94 Å"}], "unpaired_electrons_tried_in_either_method": [1, 3], "starts": {"HSE06": 2, "r²SCAN": 26}, "largest_force_ev_per_angstrom": 0.03, "relaxed_positions_of_atoms_that_moved_over_0.15_angstrom": {"Hf8": [8.51, 3.35, 7.35], "Hf14": [6.87, 3.01, 4.1], "Hf20": [4.3, 4.84, 4.68], "La27": [4.97, 4.19, 9.88], "O49": [0.9, 4.87, 7.72], "O65": [2.88, 3.84, 5.66], "O83": [4.64, 6.58, 5.55], "O88": [4.12, 2.58, 8.41], "O90": [6.38, 3.79, 7.34], "O107": [1.81, 1.73, 7.12], "N111": [5.81, 3.78, 6.11]}}, {"charge": "−1", "unpaired_electrons": 0, "carriers": "on or beside the defect", "lowest_of_the_charges_tried_at_fermi_levels": "above 2.44 eV and below 3.08 eV", "formation_energy_in_hse06_ev": 5.59, "formation_energy_in_r2scan_ev": 4.69, "correction_included_in_hse06_ev": 0.01, "bonds_of_the_added_N": "O at 1.50, Hf at 2.21, Hf at 2.50, Hf at 2.56, La at 2.65 Å", "new_bonds_between_anions": ["O90–N111 at 1.50 Å"], "other_minima": [{"uncorrected_energy_over_this_in_hse06_ev": 0.17, "unpaired_electrons": 0}], "unpaired_electrons_tried_in_either_method": [0, 2], "starts": {"HSE06": 2, "r²SCAN": 37}, "largest_force_ev_per_angstrom": 0.026, "relaxed_positions_of_atoms_that_moved_over_0.15_angstrom": {"Hf8": [8.29, 3.51, 7.16], "Hf20": [4.5, 4.76, 4.75], "La22": [5.63, 1.36, 7.31], "La27": [4.97, 4.15, 9.82], "La31": [7.12, 6.53, 5.58], "La33": [2.84, 8.12, 4.21], "La35": [-0.88, 3.13, 4.77], "O41": [6.97, 1.27, 5.13], "O49": [0.89, 5.11, 7.71], "O55": [8.72, 3.43, 5.14], "O57": [8.19, 1.44, 7.47], "O65": [3.22, 3.69, 5.8], "O73": [10.47, 1.0, 5.2], "O75": [10.93, 5.77, 5.43], "O77": [8.01, 3.74, 2.45], "O79": [1.3, 0.74, 0.97], "O80": [7.43, 10.51, 6.2], "O83": [4.64, 6.57, 5.56], "O87": [3.26, 5.48, 3.37], "O88": [3.84, 2.48, 8.38], "O90": [6.27, 3.73, 7.72], "O92": [1.78, 11.53, 5.64], "O101": [0.68, 1.87, 3.42], "O102": [10.42, 3.55, 7.23], "O107": [1.1, 2.31, 6.67], "N111": [6.36, 4.09, 6.27]}}, {"charge": "−2", "unpaired_electrons": 1, "carriers": "on or beside the defect", "formation_energy_in_hse06_ev": 9.14, "formation_energy_in_r2scan_ev": 7.35, "correction_included_in_hse06_ev": 0.15, "bonds_of_the_added_N": "Hf at 2.25, Hf at 2.30, Hf at 2.33, La at 2.54 Å", "atoms_with_most_spin": [{"atom": "N111", "spin": 0.74}, {"atom": "O90", "spin": 0.14, "from_the_added_atom_angstrom": 2.4, "bonds": "Hf at 2.02, La at 2.25, La at 2.41 Å"}, {"atom": "O95", "spin": 0.1, "from_the_added_atom_angstrom": 2.4, "bonds": "Hf at 2.08, Hf at 2.20, La at 2.39, La at 2.44 Å"}], "other_minima": [{"uncorrected_energy_over_this_in_hse06_ev": 0.07, "unpaired_electrons": 1}], "unpaired_electrons_tried_in_either_method": [1], "starts": {"HSE06": 2, "r²SCAN": 33}, "largest_force_ev_per_angstrom": 0.05, "relaxed_positions_of_atoms_that_moved_over_0.15_angstrom": {"Hf8": [8.2, 3.55, 7.19], "Hf14": [7.02, 3.06, 4.08], "Hf20": [4.49, 4.77, 4.7], "La22": [5.66, 1.35, 7.36], "La27": [5.0, 4.11, 9.81], "La31": [7.05, 6.6, 5.48], "La33": [2.84, 8.1, 4.2], "La35": [-0.89, 3.13, 4.8], "O47": [9.79, 1.49, 2.41], "O49": [0.88, 5.1, 7.71], "O55": [8.72, 3.37, 5.17], "O57": [8.25, 1.45, 7.48], "O65": [3.21, 3.72, 5.79], "O73": [10.49, 1.0, 5.2], "O75": [10.91, 5.79, 5.43], "O77": [8.04, 3.76, 2.48], "O79": [1.23, 0.69, 1.07], "O80": [7.43, 10.55, 6.21], "O83": [4.59, 6.6, 5.52], "O87": [3.22, 5.5, 3.33], "O88": [3.83, 2.45, 8.35], "O90": [6.44, 3.47, 8.19], "O92": [1.78, 11.53, 5.64], "O95": [6.29, 5.1, 3.72], "O101": [0.69, 1.91, 3.45], "O102": [10.4, 3.58, 7.23], "O104": [6.27, 1.04, 9.59], "O107": [1.1, 2.31, 6.69], "N111": [6.39, 4.2, 5.92]}}, {"charge": "−3", "unpaired_electrons": 0, "lowest_of_the_charges_tried_at_fermi_levels": "above 3.08 eV", "formation_energy_in_hse06_ev": 11.74, "formation_energy_in_r2scan_ev": 9.28, "correction_included_in_hse06_ev": 0.43, "bonds_of_the_added_N": "Hf at 2.00, Hf at 2.23, La at 2.26, Hf at 2.69 Å", "other_minima": [{"uncorrected_energy_over_this_in_hse06_ev": 0.26, "unpaired_electrons": 0}], "unpaired_electrons_tried_in_either_method": [0], "starts": {"HSE06": 2, "r²SCAN": 18}, "largest_force_ev_per_angstrom": 0.023, "relaxed_positions_of_atoms_that_moved_over_0.15_angstrom": {"Hf7": [8.68, 0.34, 5.75], "Hf8": [8.24, 3.46, 7.21], "Hf14": [7.13, 2.93, 4.07], "Hf19": [3.63, 5.03, 1.48], "Hf20": [4.61, 4.76, 4.5], "La24": [7.4, 5.84, 1.59], "La31": [7.09, 6.66, 5.67], "La32": [2.77, 1.16, 9.97], "La33": [2.87, 7.91, 4.08], "La35": [-0.85, 3.03, 4.77], "La36": [8.75, 9.19, 7.62], "O41": [6.83, 1.26, 5.24], "O47": [9.79, 1.45, 2.43], "O50": [10.22, 10.75, 1.3], "O51": [0.7, 0.74, 9.31], "O52": [0.85, 7.25, 0.17], "O53": [3.6, 5.87, 11.19], "O54": [6.44, 7.39, 7.84], "O55": [8.79, 2.71, 5.32], "O56": [6.64, 1.22, 2.37], "O58": [9.49, 7.79, 1.86], "O62": [1.85, 10.04, 2.61], "O65": [3.39, 3.75, 5.75], "O71": [4.87, 3.54, 0.48], "O73": [10.62, 0.87, 5.14], "O78": [10.11, 10.83, 6.99], "O79": [1.37, 0.83, 0.91], "O80": [7.48, 10.62, 6.3], "O82": [5.05, 2.76, 3.78], "O83": [4.68, 6.55, 5.46], "O87": [3.04, 5.52, 3.42], "O88": [3.8, 2.43, 8.3], "O90": [6.42, 3.46, 7.95], "O92": [1.82, 11.52, 5.66], "O95": [5.46, 5.08, 2.55], "O98": [4.09, 7.33, 1.78], "O100": [11.2, 4.08, 2.5], "O101": [0.73, 1.83, 3.43], "O102": [10.44, 3.53, 7.24], "O106": [6.82, 8.03, 11.94], "O107": [1.13, 2.38, 6.5], "N111": [6.69, 4.48, 5.26]}}]}